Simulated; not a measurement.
{"formula": "NiPdSe4", "space_group": "P2/m", "property": "electric field gradients and quadrupole couplings", "method": {"name": "r²SCAN+rVV10", "program": "our DFT code", "known_error": "In our tests on 74 crystals, 83 quadrupole couplings of various elements lay typically 10% from the measured ones, and within 25% four times in five, though small ones can be far off."}, "notes": ["The gradients are for atoms at rest. Vzz is the tensor's principal value of largest size. A coupling is the size of eQVzz/h, for the isotope's tabulated quadrupole moment Q (Stone, IAEA, INDC(NDS)-0833, 2021). A site's number counts its element's sites in the structure's order.", "The gradient at Ni is less sure than the known error says. In our repeats of gradients over 0.3 × 10²¹ V/m² that passed our other checks, our DFT code's and VASP's sizes differed by over a quarter at 17 of 48 sites of Ni and 12 of 44 of Ir, against 4% of all others."], "caution": "Some of these results are doubtful; see the notes after them.", "values": {"sites": {"Ni": {"Vzz_1e21_V_per_m2": 0.88, "asymmetry": 0.94, "Vzz_axis": "at 30° to its shortest bond (to Se)", "isotope": "61Ni", "quadrupole_coupling_size_MHz": 3.44, "highest_NQR_line_MHz": 1.96}, "Pd": {"Vzz_1e21_V_per_m2": null}, "Se1": {"Vzz_1e21_V_per_m2": 4.33, "asymmetry": 0.29}, "Se2": {"Vzz_1e21_V_per_m2": 7.24, "asymmetry": 0.34}}}, "structure": {"cell": {"a": 4.921, "b": 3.64, "c": 6.351, "beta": 89.53}, "sites": [["Ni", "1a", 0, 0, 0], ["Pd", "1f", 0, 0.5, 0.5], ["Se", "2m", 0.2603, 0, 0.6799], ["Se", "2n", 0.2503, 0.5, 0.1526]], "relaxed_in": "r²SCAN+rVV10", "starting_structure": "a calculated one from the Alexandria database"}, "ground_state": {"method": "r²SCAN+rVV10", "program": "our DFT code", "energy_above_hull_meV_per_atom": 12, "magnetic_order": "none"}, "notes_on_the_results": {"notes": ["In 10²¹ V/m², Vzz comes out as +2.19 (asymmetry 0.13) at Pd. That isn't given as a value, since it's what is left of large parts that cancel, on which our codes have disagreed.", "By Löwdin's projections, Ni's d orbitals hold 8.68 electrons, and dxy + dx²−y² − (dxz + dyz)/2 − dz² is 0.00, with z along the axis of Vzz. These counts move charge from anions to cations, so they compare only between sites with like neighbours, and to about 0.03 electron. A positive imbalance makes Vzz more positive, but uneven p orbitals, which aren't counted, often outweigh it.", "At Se1 and Se2, a coarser mesh of k-points may change the gradient by up to a quarter, or by 0.04 × 10²¹ V/m² where it is small.", "Where the asymmetry is near 1, Vzz's sign and axis say little."]}, "run_times": {"this_property": ["Our DFT code, r²SCAN+rVV10 single point with electric field gradients, 2 runs (6 atoms): 15 s (1,512 k-points) and 32 s (3,456 k-points) on 16 vCPUs (AMD EPYC).", "Our DFT code, r²SCAN+rVV10 single point (6 atoms, 720 k-points): 12 s on 16 vCPUs (AMD EPYC).", "Together these used 16 vCPU-minutes."]}}